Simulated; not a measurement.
{"formula": "NaHgAuSe2", "space_group": "Pccm", "property": "electric field gradients and quadrupole couplings", "method": {"name": "r²SCAN+rVV10", "program": "dft", "known_error": "These runs use's own PAW data, which differ from the ground state's."}, "notes": ["The gradients are for atoms at rest. Vzz is the tensor's principal value of largest size. A coupling is the size of eQVzz/h, for the isotope's tabulated quadrupole moment Q (Stone, IAEA, INDC(NDS)-0833, 2021).", "Spin–orbit coupling is left out, which can move the gradients at and beside Hg and Au. In our tests it moved some heavy elements' by next to nothing, and Bi's in Bi₂Se₃ by over half.", "We haven't compared a gradient at Hg with measurement, so the known error doesn't cover it.", "The remaining notes are on the crystal's structure and ground state.", "The gap in r²SCAN+rVV10 is typically 20 to 30% too narrow, by our tests."], "caution": "Some of these results are doubtful; see the notes after them.", "values": {"sites": {"Na": {"Vzz_1e21_V_per_m2": -0.27, "asymmetry": 0.92, "isotope": "23Na", "quadrupole_coupling_size_MHz": 0.677, "highest_NQR_line_MHz": 0.383}, "Hg": {"Vzz_1e21_V_per_m2": -11.5, "asymmetry": 0.22, "isotope": "201Hg", "quadrupole_coupling_size_MHz": 108, "highest_NQR_line_MHz": 54.2}, "Au": {"Vzz_1e21_V_per_m2": -54.6, "asymmetry": 0.01, "Vzz_axis": "towards a neighbouring Se", "isotope": "197Au", "quadrupole_coupling_size_MHz": 722, "highest_NQR_line_MHz": 361}, "Se": {"Vzz_1e21_V_per_m2": -7.78, "asymmetry": 0.89}}}, "structure": {"cell": {"a": 5.133, "b": 6.685, "c": 7.413}, "sites": [["Na", "2e", 0, 0, 0.25], ["Hg", "2h", 0.5, 0.5, 0.25], ["Au", "2d", 0.5, 0, 0], ["Se", "4q", 0.2223, 0.2948, 0]], "relaxed_in": "r²SCAN+rVV10", "starting_structure": "a calculated one from the Alexandria database"}, "ground_state": {"method": "r²SCAN+rVV10", "program": "dft", "energy_above_hull_meV_per_atom": 44, "magnetic_order": "none"}, "notes_on_the_results": {"notes": ["Among the atoms of Au, Vzz lies along 2 different directions.", "By Löwdin's projections in the DFT code, Au's d orbitals hold 9.72 electrons, and dxy + dx²−y² − (dxz + dyz)/2 − dz² is +0.22, with z along the axis of Vzz. These counts move charge from anions to cations, so they compare only between sites with like neighbours, and to about 0.03 electron. A positive imbalance makes Vzz more positive, but uneven p orbitals, which aren't counted, often outweigh it.", "The gradient at Au is less sure than the known error says. Those of linear gold(I) were 11 to 38% too small, and those of square-planar gold(III) up to 1.9 mm/s off, most of all where the measured one is near zero.", "Where the asymmetry is near 1, Vzz's sign and axis say little.", "The remaining notes are on the crystal's structure and ground state.", "The crystal's relaxation began in space group P2/c with 10 atoms in the primitive cell, and ended within 0.03 Å of the higher symmetry of space group Pccm."]}, "run_times": {"this_property": ["r²SCAN+rVV10 single point with electric field gradients (10 atoms, 144 k-points): 42 s on 4 vCPUs (Intel Xeon).", "r²SCAN+rVV10 single point (10 atoms, 144 k-points): 50 s on 4 vCPUs (Intel Xeon).", "Together these used 6.1 vCPU-minutes."]}}